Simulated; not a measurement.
{"formula": "CaLa9Sn2", "space_group": "P4/mmm", "property": "relaxed structure and formation energy", "method": {"name": "r²SCAN", "program": "dft", "known_error": "On alloys and other crystals with few anions or none in our tests, it missed measured formation enthalpies by 0.05 eV per atom and volumes by 1.5% on average. Its competing phases and elements may have used any of our builds. Put on one zero, their energies agreed within 0.13 meV per atom in nine of ten, but about one magnetic run in fifty ended in another state."}, "notes": ["A learned potential took the relaxation's first steps, and DFT finished it. No distortion of lower symmetry was looked for, except any that an order of spins or orbitals brings, so the crystal may be unstable against one.", "The values with spin–orbit coupling rest on a further run, with no atom moved and the spins started along c. All the others leave it out.", "The hull is built from a list of measured and predicted phases of these elements, in the same method. Most of those were relaxed by a learned potential and then loosely by DFT, which in a few left the potential's cell as it was.", "The states at the Fermi level are averaged over about 0.1 eV.", "A label such as La1 counts that element's sites, in the structure's order.", "The formation energy is relative to fcc Ca, double hcp La and grey Sn.", "Our list of phases has no other structure of this formula, so none was compared.", "r²SCAN puts grey tin, the reference for Sn, about 0.1 eV per atom too far below white tin, the metal (against the real difference in Mehl et al., arXiv:2010.07168). So a metal's formation energy can be about 0.1 eV too high for each Sn atom, as our fit to measured intermetallics also finds, with a wide scatter. That changes its energy above the hull only where elemental Sn is a competing phase.", "r²SCAN can give a metal moments that are too large, or that the real one lacks, and can choose the wrong order."], "structure": {"cell": {"a": 5.113, "c": 15.798}, "sites": [["Ca", "1a", 0, 0, 0], ["La", "1c", 0.5, 0.5, 0], ["La", "2e", 0, 0.5, 0.5], ["La", "2h", 0.5, 0.5, 0.3396], ["La", "4i", 0, 0.5, 0.1854], ["Sn", "2g", 0, 0, 0.3414]], "relaxed_in": "r²SCAN", "before_relaxation": {"source": "a calculated one from the Alexandria database", "space_group": "P4/mmm", "cell": {"a": 5.094, "c": 15.636}, "sites": [["Ca", "1a", 0, 0, 0], ["La", "1c", 0.5, 0.5, 0], ["La", "2e", 0, 0.5, 0.5], ["La", "2h", 0.5, 0.5, 0.3398], ["La", "4i", 0, 0.5, 0.1825], ["Sn", "2g", 0, 0, 0.3401]]}}, "values": {"formation_energy_eV_per_atom": -0.324, "energy_above_hull_meV_per_atom": 52, "cohesive_energy_eV_per_atom": 3.99, "band_gap_eV": 0.0, "states_at_fermi_level_per_eV_per_atom": 1.18, "unenhanced_sommerfeld_coefficient_mJ_per_K2_per_mol_of_atoms": 2.78, "density_g_per_cm3": 6.14, "volume_Å3_per_atom": 34.42, "magnetic_order": "antiferromagnetic", "kind_of_order_is_decided_in_this_method": true, "net_moment_μB_per_formula_unit": 0.0, "formation_energy_with_spin_orbit_eV_per_atom": -0.324, "band_gap_with_spin_orbit_eV": 0.0, "states_at_fermi_level_with_spin_orbit_per_eV_per_atom": 1.18, "dimensions_of_bonding": 3, "is_polar": false, "nearest_neighbours_Å": {"La–La": 3.53, "La–Sn": 3.55, "Ca–La": 3.62}, "neighbours": {"Ca": "12 La (4 at 3.62 and 8 at 3.89 Å) [cuboctahedron]", "La1": "4 Ca at 3.62 Å and 8 La at 3.89 Å [cuboctahedron]", "La2": "4 Sn at 3.58 Å and 8 La (4 at 3.60 and 4 at 3.62 Å)", "La3": "8 La (4 at 3.53 and 4 at 3.60 Å) and 4 Sn at 3.62 Å [cuboctahedron]", "La4": "8 La (2 at 3.53, 4 at 3.62 and 2 at 3.89 Å), 2 Sn at 3.55 Å and 2 Ca at 3.89 Å [cuboctahedron]", "Sn": "12 La (4 at 3.55, 4 at 3.58 and 4 at 3.62 Å) [cuboctahedron]"}, "energy_above_that_mixture_meV_per_atom": 52}, "run_times": {"relaxation_and_ground_state": ["The learned potential PET-MAD, first guess at the structure, which DFT may not use (12 atoms): 11 s on 4 vCPUs (AMD EPYC).", "r²SCAN single point, 6 runs (12 atoms): from 14 s (100 k-points, light settings) to 2.6 min (100 k-points, spin-polarised, light settings) on 4 vCPUs (AMD EPYC), summing to 6.8 min.", "r²SCAN single point, 14 runs (spin-polarised): from 21 s (12 atoms, 150 k-points, light settings) to 78 s (24 atoms, 100 k-points) on 16 vCPUs (AMD EPYC), summing to 9.2 min.", "r²SCAN relaxation (12 atoms, 128 k-points, spin-polarised, 5 steps): 58 s on 16 vCPUs (AMD EPYC).", "r²SCAN single point with band energies (24 atoms, 100 k-points, bands at 57 k-points, spin-polarised): 1.9 min on 16 vCPUs (AMD EPYC).", "r²SCAN single point with density of states (24 atoms, 32 k-points, 256-point k-mesh for the density of states, spin-polarised): 66 s on 16 vCPUs (AMD EPYC).", "r²SCAN+SOC single point with density of states (24 atoms, 32 k-points, 256-point k-mesh for the density of states): 6.8 min on 16 vCPUs (AMD EPYC).", "Together these used 5.8 vCPU-hours."]}}